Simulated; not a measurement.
{"formula": "K2Pd2NpSe4", "space_group": "C2/m", "property": "magnetic ground state among collinear orders", "method": {"name": "r²SCAN+rVV10", "program": "dft", "known_error": "On compounds of Ce, Yb and the actinides in our tests, it told rightly whether a magnet has a net moment or is an antiferromagnet in 29 of 41, and gave moments to 30 of 43 that have no magnetic order."}, "notes": ["The moments are spins alone, and a site's is that within a sphere whose radius is about 0.4 of its atom's shortest bond.", "A label such as Se1 counts that element's sites, in the structure's order.", "The values with spin–orbit coupling rest on a further run, with no atom moved and the spins started along c. All the others leave it out. A small change in an actinide's spin doesn't show that the coupling matters little.", "The polarisation is averaged over about 0.1 eV.", "A partly filled 5f shell has several states in r²SCAN, and a calculation can end in one that is up to 0.1 eV per atom above the lowest, with another gap and another ranking of the magnetic orders. In our tests, r²SCAN's volumes for metals with moments on uranium, plutonium or americium ran from 6% too small to 15% too large.", "The moments on neptunium are the spins alone, without the orbital moment, which opposes the spin and is usually as large or larger. The real moments on neptunium, and their order, may be quite different, and in many such metals they vanish.", "DFT can miss strong correlation in the 5f bands of neptunium, so the real states at the Fermi level may be quite different.", "r²SCAN+rVV10 can give a metal moments that are too large, or that the real one lacks, and can choose the wrong order."], "caution": "Some of these results are doubtful; see the notes after them.", "structure": {"cell": {"a": 15.046, "b": 4.114, "c": 7.806, "beta": 109.96}, "sites": [["K", "4i", 0.1311, 0, 0.5711], ["Pd", "4i", 0.3106, 0, -0.0069], ["Np", "2a", 0, 0, 0], ["Se", "4i", 0.198, 0, 0.1906], ["Se", "4i", 0.4857, 0, 0.2416]], "relaxed_in": "r²SCAN+rVV10", "starting_structure": "a calculated one from the Alexandria database"}, "values": {"magnetic_order": "ferromagnetic", "kind_of_order_is_decided_in_this_method": false, "net_moment_μB_per_formula_unit": 2.86, "magnetisation_T": 0.15, "site_moments_μB": {"Pd": -0.09, "Np": 3.13, "Se1": -0.06, "Se2": -0.06}, "spin_polarisation_at_fermi_level_percent": 3, "with_spin_orbit": {"sizes_of_spin_moments_μB": {"Np": 2.93}, "net_spin_moment_μB_per_formula_unit": 2.71}, "without_it_on_the_same_k_points": {"sizes_of_spin_moments_μB": {"Np": 3.13}, "net_spin_moment_μB_per_formula_unit": 2.87}, "list_of_orders_from_another_structure_or_filling": [{"order": "spins opposed in all of the Np–Np pairs at 4.10 Å and 1/3 at 7.80 Å", "energy_meV_per_magnetic_atom": -95}, {"order": "spins opposed in all of the Np–Np pairs at 4.10 Å and 2/3 at 7.80 Å", "energy_meV_per_magnetic_atom": -95}, {"order": "spins opposed in all of the Np–Np pairs at 4.10 Å and half at 7.80 Å", "energy_meV_per_magnetic_atom": -94}, {"order": "parallel spins", "energy_meV_per_magnetic_atom": 0}]}, "ground_state": {"method": "r²SCAN+rVV10", "program": "dft", "energy_above_hull_meV_per_atom": 66}, "notes_on_the_results": {"notes": ["Opposed spins lay about as low or lower in the rougher runs, and that order may not have been relaxed in the structure by which parallel spins then gained, so the kind of order isn't decided.", "By their coarse meshes of k-points, the list's energies can be several meV off.", "The runs in the list of orders had another structure, spin state or filling of the orbitals than the ground state, so their energies don't measure the coupling of its spins.", "This is the lowest state found from seven collinear starts. The list's distances and energies, per Np, are from rougher runs with fewer k-points, on the structure to which parallel spins first relaxed. With the two compared states relaxed and with the full k-points, the best other state lies 9.2 meV per Np higher. The list leaves out further states, from +28 up.", "Parallel spins gain 51 meV per Np in another structure, to which an opposed order led, and the comparison allows for that. Much of that gain may come from another filling of the f orbitals, and not from the atoms' moves.", "The list's differences are far larger than the final runs', so its states probably have other fillings of the orbitals, and those differences aren't couplings of the spins."]}}